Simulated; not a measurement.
{"formula": "RuSiP3O11", "space_group": "R-3c", "property": "vacancy", "of": {"defect": "P vacancy", "charge": 0}, "method": {"name": "r²SCAN supercell, relaxed in a fixed cell", "program": "dft", "known_error": "In 25 pure metals the vacancy's energy was 0.3 eV from the measured one on average and up to 1.1 eV off, and five vacancies other than O's in compounds with a gap were 0.2 to 1.1 eV too low; no alloy or metallic compound was checked, and of magnetic compounds only two oxides, whose O vacancies were 0.3 and 0.9 eV too high."}, "notes": ["Only the neutral defect was calculated, though in a crystal with a gap a charged one may cost less.", "The remaining notes are on the crystal's structure and ground state.", "r²SCAN can choose the wrong magnetic order, or give one to a crystal that really has none."], "caution": "The crystal's structure or ground state is in some doubt; see the notes after the results.", "structure": {"cell": {"a": 8.275, "c": 39.4}, "sites": [["Ru", "12c", 0, 0, 0.1588], ["Si", "12c", 0, 0, 0.04], ["P", "36f", 0.0012, 0.2956, 0.2865], ["O", "6b", 0, 0, 0], ["O", "18e", 0.2104, 0, 0.25], ["O", "36f", 0.0484, 0.2048, 0.5532], ["O", "36f", 0.0884, 0.2241, 0.8727], ["O", "36f", 0.096, 0.2315, 0.1891]], "relaxed_in": "r²SCAN", "starting_structure": "a calculated one from the Materials Project"}, "values": {"formation_energy_with_its_atom_put_in_its_element_eV": null, "element_as": null, "change_of_net_moment_muB": null}, "ground_state": {"method": "r²SCAN", "program": "dft", "energy_above_hull_meV_per_atom": 19, "magnetic_order": "antiferromagnetic", "kind_of_order_is_decided_in_this_method": false}, "notes_on_the_results": {"notes": ["Its energy isn't settled. It changes the moments of atoms over 5.1 Å away by up to 1.3 μB, so the supercell has left the crystal's magnetic state. In a supercell of 192 atoms that repeats every 14.0 Å, the calculation gave 6.94 eV for the vacancy, against black P (space group Cmce; measured enthalpies usually start from red P or else from white P, which lies higher). That is after 0.05 eV was taken off, by an estimate, for electrons or holes that crowd the bands. The cell's net moment changed by 3.48 μB. A lone vacancy's energy in this crystal may be very different, so nothing here counts as a value. A learned potential (PET-OMat) gave DFT its first guess. Ten further starting structures for DFT had a new bond or two between the vacancy's anions, or one anion moved into the empty site. Those gave no clearly lower form.", "The remaining notes are on the crystal's structure and ground state.", "The magnetic order is undecided, since the lowest states are too close to rank with confidence.", "Without a U, the gap in r²SCAN of a compound with moments on an open d shell can be several times too narrow.", "The ground state leaves out spin–orbit coupling, which is strong on Ru, and can change or remove the moments, and with them the order and any gap."]}, "run_times": {"this_property": ["Choice of a supercell: 2 s on 16 vCPUs (Intel Xeon).", "The learned potential PET-OMat, relaxations of a supercell with a vacancy (191 atoms, 1 defect position): 4.2 min on 16 vCPUs (Intel Xeon).", "r²SCAN relaxation in a fixed cell, 15 runs (5 k-points, spin-polarised): from 4.5 min (192 atoms, 7 steps) to 39 min (191 atoms, 27 steps) on 16 vCPUs, summing to 3.3 h.", "r²SCAN single point, 30 runs (spin-polarised): from 25 s (64 atoms, 15 k-points) to 19 min (191 atoms, 3×3×3 k-mesh) on 16 vCPUs, summing to 1.8 h.", "Together these used 83 vCPU-hours.", "Its runs, timed or not, include those on the perfect crystal, but not any shared ones behind its element's energy."]}}